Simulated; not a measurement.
{"formula": "Ag2ZnSnCl6", "space_group": "R3", "property": "spin–orbit splittings at the band edges", "method": {"name": "r²SCAN with spin–orbit coupling", "program": "dft", "known_error": "In our tests on 11 semiconductors with no atom heavier than tellurium, r²SCAN's split-off energies were typically 5% under the measured ones (in Carrier and Wei, arXiv:cond-mat/0403409), while its gaps are usually too narrow, and its spin splittings have had only one test against measurement (Sakano et al., arXiv:1205.3005)."}, "notes": ["The bands, and so the gap, were made self-consistent with spin–orbit coupling, with no atom moved.", "Coordinates of k are in the reciprocal axes of the conventional cell.", "The remaining notes are on the crystal's structure and ground state.", "r²SCAN puts Cu's and Ag's filled d levels too high, so such a compound's gap is typically 1 to 2 eV too narrow, and can close."], "structure": {"cell": {"a": 6.77, "c": 18.294}, "sites": [["Ag", "3a", 0, 0, 0], ["Ag", "3a", 0, 0, 0.4845], ["Zn", "3a", 0, 0, 0.6924], ["Sn", "3a", 0, 0, 0.1976], ["Cl", "9b", 0.0196, 0.37, 0.4281], ["Cl", "9b", 0.0432, 0.6693, 0.2718]], "relaxed_in": "r²SCAN", "starting_structure": "a calculated one from the Alexandria database"}, "values": {"r²SCAN_gap_without_the_coupling_eV": 3.01, "r²SCAN_gap_with_the_coupling_eV": 2.97, "valence_top_at": "zone-boundary point k = (0, 0.5, 1)", "conduction_bottom_at": "near k = (0.5, −0.01, 0.51)", "valence_spin_splitting_meV": 0, "valence_spin_splitting_coefficient_α_eV_Å": 0.07, "conduction_spin_splitting_meV": 1, "conduction_spin_splitting_coefficient_α_eV_Å": "under 0.05"}, "ground_state": {"method": "r²SCAN", "program": "dft", "energy_above_hull_meV_per_atom": 53, "magnetic_order": "none"}, "notes_on_the_results": {"notes": ["Without the coupling, neither edge is a threefold level that lies clear of the other bands, so no split-off energy is given.", "Spins at the valence edge: the band's two branches lie within 1 meV of each other. Near the zone-boundary point k = (0, 0.5, 1) they part by 2αk, with a linear coefficient α of 0.07 eV Å roughly along [2 2 −1], under 0.05 along [1 −2 0], and next to nothing at right angles to both. The spins mix Rashba's pattern with Dresselhaus's. Their component along any one axis makes up at most 86% of their squared length, with each direction of k weighted by its splitting squared. The points that are equivalent to it, or nearly, have other axes, and over them all the share is 35%. Rashba's pattern makes up 41% of the spins' squared length, with the same weights.", "Spins at the conduction edge: the band's two branches lie within 1 meV of each other. Near the zone-boundary point k = (0.5, 0, 0.5) they have no splitting that is linear in k, or one with a coefficient under 0.05 eV Å. The fit gives about 0.049, which is too small to be resolved here."]}, "run_times": {"this_property": ["r²SCAN+SOC single point with band energies (10 atoms, 50 k-points, with a search for the band edges over many further k-points): 28 s on 16 vCPUs (Intel Xeon)."]}}